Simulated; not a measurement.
{"formula": "TaMn2Pt3", "space_group": "P4/mmm", "property": "magnetocrystalline anisotropy and orbital moments", "method": {"name": "r²SCAN with spin–orbit coupling, in the projected form, by second variation, summed by tetrahedra", "program": "dft", "known_error": "On 20 ferromagnetic metals in our tests, given their measured structures and orders, it had the measured easy direction for 16 and the anisotropy constant within a factor of two for 10, but another order can reverse its sign. r²SCAN has no unique form for spins that can tilt. On 60 random magnets with small cells, in the DFT code but with smearing, older PAW data and coarser k-meshes, the spin–orbit part in its multicollinear form, which we trust less, differed from the projected form's by a median of 21%, and had the other sign for 6. In the projected form, second variation came within 10% of self-consistent runs for 56 of the 58 of those that had both."}, "notes": ["In the calculated order, spins are opposed in all of the Mn–Mn pairs at 2.83 Å and in none at 3.67 Å. The real crystal's pattern can be another.", "With so heavy an element, second variation can be a third off a self-consistent result.", "The anisotropy is for 0 K, and includes the dipolar energy. We haven't tested the orbital moments against measurements.", "The remaining notes are on the crystal's structure and ground state.", "r²SCAN can give a metal moments that are too large, or that the real one lacks, and can choose the wrong order.", "r²SCAN's large moments on Mn made several metals' volumes over 5% too large in our tests."], "structure": {"cell": {"a": 2.826, "c": 11.428}, "sites": [["Ta", "1a", 0, 0, 0], ["Mn", "2g", 0, 0, 0.3394], ["Pt", "1d", 0.5, 0.5, 0.5], ["Pt", "2h", 0.5, 0.5, 0.1733]], "relaxed_in": "r²SCAN", "starting_structure": "a calculated one from the Alexandria database"}, "values": {"anisotropy_constant_MJ_per_m3": 1.34, "anisotropy_energy_meV_per_magnetic_atom": 0.38, "easy_axis": "c", "direction_is_clear_of_the_k_point_error": true, "orbital_moments_μB": {"spins along c": {"Ta": -0.032, "Mn": 0.023}, "spins along [110]": {"Ta": -0.007, "Mn": 0.025}}}, "ground_state": {"method": "r²SCAN", "program": "dft", "energy_above_hull_meV_per_atom": 6, "magnetic_order": "antiferromagnetic"}, "notes_on_the_results": {"notes": ["Spin–orbit coupling is added to the collinear state by second variation. In r²SCAN the spin moments within atomic spheres are Ta ±0.15, Mn ±4.05 μB.", "The easy axis is c. Spins at right angles to it, along [110], cost 0.381 meV per magnetic atom more, so K = 1.34 MJ/m³, to within about 0.03 from the k-points and how they are summed.", "In meV per magnetic atom, the energy along [110] less that along c is made of +0.277 from spin–orbit coupling in second variation with smearing, +0.010 from removing the smearing and +0.094 from the dipolar fields between the atoms (without a sample's shape). Half the change in each element's spin–orbit energy is Ta −0.134, Mn −0.264, Pt +0.528. That splits what two elements cause together equally between them, and would add up to the first part if second order were exact. Here the shares add up to +0.130, which is far from it, so they are at best a rough guide to which element causes the anisotropy.", "Orbital moments are means over a site's atoms, projected on orthogonalised (Löwdin) atomic orbitals, in second variation, and positive where parallel to the atom's spin.", "The dipolar part is summed over the spin density of the run without spin–orbit coupling. It leaves out each atom's field on itself, taking an atom to be all the points that lie nearest to it.", "In its projected form, r²SCAN sees the spin density only along the direction that is being tested, so a tilt of the spins away from that direction has no exchange field.", "By the DFT code's own check, second variation's spin–orbit part may be off even in sign, through terms of higher order in the coupling or too coarse a k-mesh.", "The finest k-mesh has 5,400 points. The directions' energies are summed on it by tetrahedra, which have no smearing but converge more slowly with the k-mesh. The density, the spin and orbital moments and the elements' shares have a Gaussian smearing of 0.1 eV. The PAW data and the cutoff, of 627 eV, are the defaults of the DFT code."]}, "run_times": {"this_property": ["r²SCAN single point (12 atoms, 200 k-points, spin-polarised): 49 s on 4 vCPUs (Intel Xeon).", "NumPy and SciPy, dipolar sum over the spin density: 10 s on 4 vCPUs (Intel Xeon).", "r²SCAN single point with force-theorem magnetic anisotropy, continued from the converged state, 2 runs (12 atoms, 200 k-points, spin-polarised): 6.4 min (1,600-point k-mesh for the non-self-consistent bands) and 14 min (5,400-point k-mesh for the non-self-consistent bands) on 4 vCPUs (Intel Xeon).", "Together these used 85 vCPU-minutes."]}}